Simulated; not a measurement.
{"formula": "Al5C3N", "space_group": "P6_3mc", "property": "barrier to an ion's migration", "of": {"ion": "Al", "charge": 3, "mechanism": "vacancy", "path": "the easiest"}, "method": {"name": "HSE06 in a supercell, on paths from nudged elastic bands in the learned potential PET-MAD", "program": "The DFT code, with UPET 0.3.1 and ASE 3.30 for the paths", "known_error": "In our tests on 21 barriers of charged defects in insulators, nearly all of them vacancies, HSE06 missed the measured one by 0.16 eV on average and was too low in 17, where r²SCAN missed by 0.13 eV; none of those had a charge of over 2, for which supercells err more."}, "notes": ["The barrier is the least energy, above the lowest form of one isolated vacancy, at which the hops that were found join into an endless path. The energy to make the vacancy, its binding to other defects, and zero-point motion are left out.", "The potential's own figures and the size corrections come from structures that the learned potential PET-MAD relaxed and DFT didn't. The potential was trained on r²SCAN, and has no notion of charge.", "Each energy has its own size correction, for the strain between the defect and its periodic copies, which the potential finds in a cell of 252 atoms. The nearest copies lie hardly farther off in the larger cell, so it shows only part of the strain. By a sum over point charges, the charge's interaction with its copies makes the barrier too high by about 2.7 eV divided by the static permittivity, which wasn't calculated.", "HSE06 samples the supercell's whole zone with one special k-point.", "An element's sites are numbered in the order in which the structure lists them.", "The search follows a limited number of forms and hops, and can miss a lower path.", "Fixed settings of the search for hops, unless a run says otherwise: BFGS relaxes the defect's forms to 0.015 eV/Å or for 150 steps, whichever comes first. Each hop is first relaxed halfway along, in up to 5 of the roomiest ways past the atoms in between. Only hops that may bear on a barrier, and a few more, get a band, by one of those ways. Another way gets one only if its middle lies below that band's top, so a lower way can be missed. A band starts with 5 to 9 images between its ends, and has springs of 1 eV/Å² and the improved tangent. FIRE moves it to 0.3 eV/Å or for 25 steps, and then, with its top image climbing and looser limits for the others, to 0.04 eV/Å or for 80 steps. A band that passes a resting place is split there. A top image that hasn't settled is then moved on its own, by BFGS. A hop is given up if its ends relax to other places, if over 0.12 eV/Å is left on its top image, or if an atom jumps over 2.2 Å between images. In a larger cell BFGS relaxes each form and saddle to 0.01 eV/Å or for 110 steps, with a saddle kept from moving along its unstable mode, or along its band if none is found. It counts as lost there if its fastest atom's distance to one of its 4 nearest neighbours changes by over 0.3 Å. Any band still running 120 minutes into the search is stopped, and so is any relaxation at 180 minutes.", "Fixed settings of the denser bands in PET-MAD: up to 12 hops that still have no saddle, and may decide the easiest path or the barrier that was asked for, get such bands from two starts, and keep the lower. Those have 7 to 35 images between their ends, whatever number the run has set, and springs of 5 eV/Å². FIRE moves them whole for up to 250 steps, and only then do their top images climb, by BFGS. They are given up 220 minutes into the search, and in this potential the search's other two limits on time are 180 minutes longer than usual.", "Fixed settings of DFT's correction of a hop: it takes up to 10 quasi-Newton steps, which start from the potential's force constants and move no atom over 0.2 Å. They end once the next is predicted to change the energy by under 0.02 eV, or 0.06 after the last that is allowed, and that change is added. A saddle whose first forces reach 0.15 eV/Å (rms) is also tested by a step off it, if any step is left. HSE06 takes its own such steps after the semilocal functional's, from that one's geometry and force constants wherever it has settled the cell.", "The remaining notes are on the crystal's structure and ground state.", "A real form can lie above another if it is made at high pressure or temperature. DFT can also misrank two forms, as r²SCAN puts rutile above anatase, and hcp Co above bcc.", "The gap in r²SCAN is typically 20 to 30% too narrow, by our tests."], "caution": "Some of these results are doubtful; see the notes after them.", "structure": {"cell": {"a": 3.289, "c": 21.682}, "sites": [["Al", "2a", 0, 0, 0], ["Al", "2a", 0, 0, 0.1883], ["Al", "2b", "1/3", "2/3", 0.0846], ["Al", "2b", "1/3", "2/3", 0.3028], ["Al", "2b", "1/3", "2/3", 0.8946], ["C", "2a", 0, 0, 0.0985], ["C", "2a", 0, 0, 0.3455], ["C", "2b", "1/3", "2/3", 0.9817], ["N", "2b", "1/3", "2/3", 0.218]], "relaxed_in": "r²SCAN", "starting_structure": "a measured one from the Crystallography Open Database"}, "values": {"barrier_eV": 1.66, "path_crosses_the_crystal": "in the ab plane", "hops_calculated_in_DFT": [{"between": "Al5 and Al5", "length_Å": 3.29, "direction": "along a", "saddle_above_the_lowest_form_eV": 1.66}], "neighbours_of_the_moving_ion": {"at_the_limiting_saddle": "2 C at 1.89 to 2.00 Å, 1 more C at 2.36 Å and 4 Al at 2.52 to 2.85 Å", "nearest_other_atom_there": "C at 2.73 Å", "nearest_C_there_had_they_not_moved": "1.87 to 1.91 Å", "nearest_C_when_it_is_on_its_lattice_site": "4 at 1.89 to 2.18 Å"}, "size_correction_in_the_barrier_eV": 0.01, "by_the_learned_potential_alone": {"barrier_eV": 1.42, "energies_along_the_limiting_hop_without_size_correction_eV": [0.31, 0.83, 1.41, 1.22, 1.09, 1.22, 1.38, 0.81, 0.31], "limiting_hop_bows_by_Å": 0.7}}, "ground_state": {"method": "r²SCAN", "program": "dft", "energy_above_hull_meV_per_atom": 55, "magnetic_order": "none"}, "notes_on_the_results": {"notes": ["The supercell has 126 atoms and repeats every 8.7 Å, with the crystal's lattice held. The vacancy is made by removing Al³⁺, against a uniform background charge, so no polaron goes with it. A real vacancy may take a lower charge than that. The lattice is r²SCAN's, and HSE06's own could give another barrier. The potential has no notion of charge, so its own energies may be those of another charge.", "As the potential relaxes it, without DFT, the vacancy is lowest at Al4. It is 0.34 eV higher at Al5, 2.39 eV higher at Al2, 2.92 eV higher at Al3 and 3.15 eV higher at Al1.", "The search found no way from Al4 onto the endless path that is as low as the path itself, whose forms lie about 0.3 eV or more above that one. That difference is part of the barrier, which therefore suits vacancies that have had time to settle among their forms. One that is already on the path moves more easily.", "In the potential, and before any correction for the cell's size, the limiting hop has a resting place on the way, 0.33 eV below the saddle.", "For comparison, r²SCAN by the DFT code puts the limiting saddle 1.63 eV above the same form of the vacancy, with the same correction for the cell's size, where HSE06 has 1.66.", "On the vacancy and the saddle as r²SCAN had relaxed them, HSE06 found forces of 0.04 and 0.04 eV/Å (rms), for which the change from relaxing, under 0.02 eV, was only estimated.", "Of 16 candidate hops, the potential has a finished band for 8. The search dropped 7 of the 16 beforehand, for lying over about 5 eV halfway or for sliding to another resting place. With no correction for the cell's size, it has the limiting hop's top at 1.41 eV. The lowest hops that this calculation left to the potential are one from Al4 to Al4, of 3.29 Å along a, with its top at 1.89 eV; one from Al4 to Al5, of 2.75 Å, at 2.40 eV; one from Al4 to Al2, of 3.13 Å, at 3.44 eV. Those with no finished band include one from Al2 to Al3, of 2.94 Å, whose roughly relaxed middle lies at 3.89 eV.", "In the supercell the potential has 1.41 eV for the saddle that limits its own easiest path, and on the same structures, with no atom moved, a second potential, PET-OMat, has 1.33 eV.", "The remaining notes are on the crystal's structure and ground state.", "Another structure of this formula, one from the Materials Project in space group P6_3/mmc, lies 9 meV per atom below the crystal."]}, "run_times": {"this_property": ["HSE06 single point, 3 runs: from 8 s (18 atoms, 36 k-points) to 1.9 min (125 atoms, 1 k-point, charged cell) on 16 vCPUs, summing to 2.7 min.", "r²SCAN single point (18 atoms, 36 k-points): 10 s on 4 vCPUs (Intel Xeon).", "r²SCAN single point, 6 runs (125 atoms, 1 k-point, charged cell): 7 to 16 s each on 16 vCPUs, summing to 68 s.", "The learned potential PET-MAD, relaxations and nudged elastic bands for a vacancy's hops, then single points of the smaller cell in PET-OMat (125 atoms, at least 8 paths, minima and saddles relaxed again with 251 atoms): 18 min on 16 vCPUs (AMD EPYC).", "The learned potential PET-MAD, finite-difference Hessian to precondition DFT's steps, 2 runs (125 atoms): 4.3 min each on 4 vCPUs (AMD EPYC).", "Together these used 6.3 vCPU-hours."]}}